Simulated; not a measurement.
{"formula": "CsCuVCl6", "space_group": "C2", "property": "band gap", "method": {"name": "HSE06, without phonons or spin–orbit coupling", "program": "dft", "known_error": "In our tests on 44 magnetic insulators of 3d metals, HSE06 missed the measured gap, mostly an edge of absorption, by 0.7 eV on average, and was usually too wide."}, "notes": ["The least direct gap is taken within one spin.", "Excitations within a partly filled d shell can absorb light far below this gap.", "Coordinates of k are in the reciprocal axes of the conventional cell.", "The remaining notes are on the crystal's structure and ground state.", "r²SCAN binds monovalent Cu in halides too weakly against divalent Cu and the metal, by 0.3 to 0.5 eV for each Cu atom in our tests against measurement. So it makes the real CuCl, CuBr and CuI unstable, and halides with less Cu too stable.", "r²SCAN+U+rVV10 can choose the wrong magnetic order, or give one to a crystal that really has none.", "With a U, an order of the d orbitals can distort a crystal far more than it really does."], "caution": "The crystal's structure or ground state is in some doubt; see the notes after the results.", "structure": {"cell": {"a": 6.557, "b": 10.383, "c": 7.722, "beta": 94.58}, "sites": [["Cs", "2a", 0, 0, 0], ["Cu", "2b", 0, 0.7063, 0.5], ["V", "2b", 0, 0.3609, 0.5], ["Cl", "4c", 0.1254, 0.5434, 0.6781], ["Cl", "4c", 0.1633, 0.2264, 0.7035], ["Cl", "4c", 0.1913, 0.8582, 0.6545]], "relaxed_in": "r²SCAN+U+rVV10 (U = 1 eV on V)", "starting_structure": "a calculated one from the Alexandria database"}, "values": {"band_gap_eV": 2.55, "gap_type": "indirect", "valence_top_at": "zone-boundary point k = (0.5, 0.5, −0.5)", "conduction_bottom_at": "zone-boundary point k = (0, 1, 0.5)", "least_direct_gap_eV": 2.6, "least_direct_gap_at": "zone-boundary point k = (0, 1, 0.5)", "sizes_of_the_largest_moments_within_atomic_spheres_μB": {"V": 1.73, "Cu": 0.66}}, "ground_state": {"method": "r²SCAN+U+rVV10", "program": "dft", "energy_above_hull_meV_per_atom": 50, "band_gap_eV": 0.94, "magnetic_order": "ferrimagnetic", "kind_of_order_is_decided_in_this_method": false}, "notes_on_the_results": {"notes": ["Both edges belong to the majority spin.", "The remaining notes are on the crystal's structure and ground state.", "The crystal's relaxation began in space group P312 with 9 atoms in the primitive cell, and didn't keep that symmetry.", "The magnetic order is undecided, since the lowest states are too close to rank with confidence."]}, "run_times": {"this_property": ["HSE06 single point with band energies (9 atoms, 40 k-points, bands at 6 k-points, spin-polarised): 65 s on 16 vCPUs (Intel Xeon)."]}}